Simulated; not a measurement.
{"formula": "K3Sc2VSe6", "space_group": "C2/m", "property": "altermagnetism and spin splitting", "method": {"name": "r²SCAN+rVV10", "program": "dft", "known_error": "Its classing of a given order agreed with a second analysis for all 137 antiferromagnets in our tests, so it is as sure as the calculated order and structure."}, "notes": ["These values belong to the calculated collinear order, which may well not be the real one, and another order would have others.", "The remaining notes are on the crystal's structure and ground state.", "Without a U, the gap in r²SCAN+rVV10 of a compound with moments on an open d shell can be several times too narrow.", "r²SCAN+rVV10 can choose the wrong magnetic order, or give one to a crystal that really has none."], "caution": "The crystal's structure or ground state is in some doubt; see the notes after the results.", "structure": {"cell": {"a": 6.796, "b": 11.747, "c": 7.834, "beta": 106.77}, "sites": [["K", "2a", 0, 0, 0], ["K", "4g", 0, 0.3303, 0], ["Sc", "4h", 0, 0.1659, 0.5], ["V", "2d", 0, 0.5, 0.5], ["Se", "4i", 0.242, 0, 0.6954], ["Se", "8j", 0.2262, 0.3384, 0.6938]], "relaxed_in": "r²SCAN+rVV10", "starting_structure": "a calculated one from the Alexandria database"}, "values": {"is_altermagnet": false, "largest_spin_moment_within_a_sphere_μB": 1.86}, "ground_state": {"method": "r²SCAN+rVV10", "program": "dft", "energy_above_hull_meV_per_atom": 17, "magnetic_order": "antiferromagnetic"}, "notes_on_the_results": {"notes": ["In the calculated order, spins are opposed in 2/3 of the V–V pairs at 6.79 Å and in none at 7.83 Å. The real crystal's pattern can be another.", "It isn't an altermagnet, since a translation takes one spin's atoms to the other's, which makes the two spins' bands the same at every k-point. None of the orders that were searched is one.", "The remaining notes are on the crystal's structure and ground state.", "In its magnetic order, a distortion strains the crystal by up to 0.2%, which is averaged out in the structure that is given."]}}